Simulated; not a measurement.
{"formula": "NaSb3O4Cl2", "space_group": "Amm2", "property": "refractive index and optical absorption", "method": {"name": "r²SCAN by independent particles, moved to HSE06's gap, without excitons, local fields, phonons or spin–orbit coupling", "program": "dft", "known_error": "In our tests on 54 crystals with direct gaps over 1.2 eV, it missed the refractive index measured below the gap by 3% on average, while Abbe numbers were about a quarter too high, and absorption near the edge was often only half the measured."}, "notes": ["Local fields would lower the index and the absorption most for light polarised perpendicular to its layers. In our tests on four layered semiconductors, that index less the one within the layers was 0.2 to 0.6 too high, so a large birefringence may be half the real one, and a small one many times too small or of the wrong sign. If p, d or f levels of Sb form a band edge, spin–orbit coupling mixes them, which can brighten a weak or forbidden transition, though not one that parity forbids, and can shrink the spread between polarisations.", "The onsets share the error of HSE06's gap. In our tests on 31 oxides and halides of Zn, Cd, Ga, In, Ge, Sn or Sb, HSE06's gap was nearly always narrower than the measured one, by 0.55 eV on average.", "The remaining notes are on the crystal's structure and ground state.", "The gap in r²SCAN is typically 20 to 30% too narrow, by our tests."], "values": {"refractive_index_at_long_wavelengths": 2.21, "electronic_permittivity": 4.87, "refractive_index_at_589_nm": 2.3, "refractive_index_at_589_nm_by_polarisation": {"along a": 2.35, "along b": 2.35, "along c": 2.2}, "birefringence_at_long_wavelengths": 0.143, "birefringence_at_589_nm": 0.157, "abbe_number": 17, "onset_of_direct_absorption_at_1_per_μm_eV": 3.49, "onset_above_band_gap_eV": 0.68, "onset_of_direct_absorption_at_10_per_μm_eV": 4.22, "direct_absorption_at_589_nm_per_μm": 0, "efficiency_of_an_ideal_solar_cell_0.5_μm_thick_by_direct_absorption_percent": 1.0}, "structure": {"cell": {"a": 5.329, "b": 5.339, "c": 11.973}, "sites": [["Na", "2a", 0, 0, 0], ["Sb", "2a", 0, 0, 0.2918], ["Sb", "2b", 0.5, 0, 0.4696], ["Sb", "2b", 0.5, 0, 0.7907], ["O", "8f", 0.2591, 0.2399, 0.3761], ["Cl", "2a", 0, 0, 0.6265], ["Cl", "2b", 0.5, 0, 0.1161]], "relaxed_in": "r²SCAN", "starting_structure": "a calculated one, made by putting other elements into a structure from the Materials Project or the Crystallography Open Database and relaxing it with the learned potential PET-OMat"}, "ground_state": {"method": "r²SCAN", "program": "dft", "energy_above_hull_meV_per_atom": 28, "magnetic_order": "none"}, "notes_on_the_results": {"notes": ["Every transition is moved up by 0.52 eV, which makes the least direct gap 3.47 eV, as in HSE06. The band gap in HSE06 is 2.81 eV, and without phonons nothing is absorbed between the two.", "The transition across r²SCAN's least direct gap, at Γ, is weak: its Kane energy 2|p|²/m is 0.70 eV, as a mean over polarisations (0.00 along a, 0.00 along b and 2.1 along c). The first transition at that point whose mean Kane energy is 1 eV or more lies 1.26 eV higher.", "Some polarisation reaches 1 per μm at 3.47 eV, and at 3.58 eV all of them do, a spread of 0.11 eV. By axis, it is first reached at 3.58 eV along a, 3.53 eV along b and 3.47 eV along c.", "Up to 10 eV, the mean ε₂, smoothed by 0.1 eV, has a peak of 8.0 at 6.5 eV.", "Sunlight (AM1.5G) offers 3.0 mA/cm² above the band gap of 2.81 eV, of which a film 500 nm thick on a mirror, with no reflection at its front, absorbs 0.4 by direct transitions. With only the radiative loss of a perfect absorber with that gap, a film's efficiency would be 1.0%. With so indirect a gap a real film also absorbs with a phonon's help, as silicon does, and could be far more efficient."]}, "run_times": {"this_property": ["HSE06 single point with band energies (10 atoms, 75 k-points, bands at 8 k-points): 46 s on 16 vCPUs (Intel Xeon).", "r²SCAN single point with independent-particle optics (10 atoms, 120 k-points, 60-point k-mesh for the optics, 81 bands, k·p interpolation between the k-points): 20 s on 4 vCPUs (AMD EPYC).", "r²SCAN single point with independent-particle optics (10 atoms, 120 k-points, 1 k-point for the optics, 18 empty bands): 19 s on 4 vCPUs (Intel Xeon).", "Together these used 15 vCPU-minutes."]}}